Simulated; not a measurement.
{"formula": "Ba3VO5", "space_group": "I4/mcm", "property": "orbital make-up of the electronic states", "method": {"name": "r²SCAN+U (U = 1 eV on V), with Löwdin's projections of the states", "program": "our DFT code", "known_error": "In our tests on eleven compounds of Cr to Ni, VASP's U, which acts on other orbitals than our DFT code's, gave the d states 1 to 9 points more of the valence edge, in one made the lowest empty state another band's, and moved the d states' centre up by up to 0.4 eV and the anion's p down by up to 0.6 in the five where those were compared, while another choice of orbitals often changes a share by 10 to 60% of itself."}, "notes": ["Our DFT code projects the states on free atoms' orbitals, made orthogonal by Löwdin's method, and our own script averages over energy, so counts and shares are approximate.", "A shell's centre is the mean energy of the middle 80% of its filled states, over all its element's atoms, and its marks are the means around their 10% and 90% points. Its count includes its share of the bonds, so a formally empty shell has one too.", "What a shell has below the lowest energy that is counted, as in the 2s bands of N, O and F, is left out, so its count can be short.", "Energies are from the valence-band top, and states are counted down to −12 eV, or −17 for Ba 5p. A shell may have gaps between its marks, so its centre is a mean and needn't be a level. Weight in a distant band can pull a mark far out, and the centre too.", "The U lowers the filled states of the shell that it acts on and raises the empty ones, so these figures depend on its size.", "The shares of the highest filled and the lowest empty state are means over any states that are degenerate with them. Those within 0.3 eV can differ, since a flatter band nearby can outweigh that state.", "The rest of the states lies in shells that aren't named, such as most elements' outer s, or in no orbital, as between the atoms. Most metals' empty p shells aren't projected on, so their neighbours' counts and shares take in part of that weight.", "The empty d shell of Ba is projected on for the shares, and not for the counts.", "The d shell of Ba is wide enough to take in part of the neighbours' states, so its weight in the filled states can be too high.", "These states are calculated without spin–orbit coupling, which would split Ba 5p.", "The remaining notes are on the crystal's structure and ground state.", "r²SCAN+U can choose the wrong magnetic order, or give one to a crystal that really has none.", "A U can give moments to a compound with one d electron that really has none, as it does the metal SrVO₃, and VO₂, whose ions really pair."], "caution": "The crystal's structure or ground state is in some doubt; see the notes after the results.", "values": {"filled_shells": {"Ba 5p": {"electrons_per_atom": 5.8, "centre_eV": -13.12, "lower_mark_eV": -13.7, "upper_mark_eV": -12.1}, "V 3d": {"electrons_per_atom": 3.1, "centre_eV": -4.41, "lower_mark_eV": -5.6, "upper_mark_eV": 0.0}, "O 2p": {"electrons_per_atom": 5.1, "centre_eV": -4.06, "lower_mark_eV": -5.4, "upper_mark_eV": -2.1}}, "shares_within_0.3_eV_of_the_valence_band_top_percent": {"V 3d": 63, "O 2p": 31, "Ba 5d": 4, "the rest": 2}, "shares_within_0.3_eV_of_the_conduction_band_bottom_percent": {"V 3d": 66, "O 2p": 18, "Ba 5d": 13, "the rest": 3}, "shares_of_the_highest_filled_state_percent": {"V 3d": 66, "O 2p": 30, "Ba 5d": 1, "the rest": 4}, "shares_of_the_lowest_empty_state_percent": {"V 3d": 67, "Ba 5d": 17, "O 2p": 13, "the rest": 3}}, "structure": {"cell": {"a": 7.27, "c": 11.89}, "sites": [["Ba", "4a", 0, 0, 0.25], ["Ba", "8h", 0.1796, 0.6796, 0], ["V", "4b", 0, 0.5, 0.25], ["O", "4c", 0, 0, 0], ["O", "16l", 0.1358, 0.6358, 0.344]], "relaxed_in": "r²SCAN+U (U = 1 eV on V)", "starting_structure": "a calculated one from the Materials Project"}, "ground_state": {"method": "r²SCAN+U", "program": "our DFT code", "energy_above_hull_meV_per_atom": 0, "magnetic_order": "antiferromagnetic", "kind_of_order_is_decided_in_this_method": false}, "notes_on_the_results": {"notes": ["The highest energy at which Ba 5p holds most of the states is −12.26 eV, and the next band begins 6.40 eV above that.", "The remaining notes are on the crystal's structure and ground state.", "The magnetic order is undecided, since the lowest states are too close to rank with confidence.", "The gap depends on the order: in r²SCAN+U and on the same k-points, another state, with a net moment of 1.0 μB per formula unit, has a gap that is 0.17 eV narrower.", "The electrons with a U may settle in several states, and this is the lowest that a search found in this cell."]}, "run_times": {"this_property": ["Our DFT code, r²SCAN+U single point with density of states, 2 runs (18 atoms, 5×5×5 k-mesh, 10×10×10 k-mesh for the density of states, spin-polarised): 56 to 65 s each on 16 vCPUs (AMD EPYC).", "Of these, the runs added for the analysis of the shells used 17 vCPU-minutes.", "Of these, the runs added for the analysis of the band edges used 15 vCPU-minutes."]}}